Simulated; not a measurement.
{"formula": "Mg2Cd3Se5", "space_group": "I-4m2", "property": "dielectric response", "method": {"name": "r²SCAN perturbation theory for the field, and r²SCAN+rVV10 finite displacements for the vibrations, at 0 K", "program": "dft", "known_error": "In our tests against measurements, in r²SCAN, electronic permittivities of main-group and closed-shell compounds were typically 4% too high (65 crystals), and static ones under 20 were 4% off (85, mostly measured at room temperature)."}, "notes": ["The indices and the reflectance, at normal incidence, hold well below the gap and above the vibrations, and the polarisability is by Clausius and Mossotti's relation. A single permittivity is a mean over directions, and the single index and the reflectance follow from the mean electronic permittivity. The principal indices are listed lowest first, and the birefringence is their spread.", "Tensors have x along a and y in the plane of a and b, and a Born tensor is that of the atom at its site's listed position, with a row for each direction of the field. An element's sites are numbered in the structure's order.", "The listed frequencies are harmonic, at Γ and transverse, with each degenerate set given once. Stability away from Γ wasn't calculated.", "The static permittivity is for a cell that keeps its shape, so it leaves out any part from a piezoelectric strain.", "The remaining notes are on the crystal's structure and ground state.", "The gap in r²SCAN+rVV10 is typically 20 to 30% too narrow, by our tests."], "values": {"static_permittivity": 8.34, "electronic_permittivity": 5.41, "ionic_permittivity": 2.92, "refractive_index": 2.33, "principal_refractive_indices": [2.317, 2.332, 2.332], "birefringence": 0.015, "reflectance_below_the_gap": 0.159, "electronic_polarisability_Å3_per_formula_unit": 39.0, "static_permittivity_tensor": [[8.39, 0, 0], [0, 8.39, 0], [0, 0, 8.22]], "electronic_permittivity_tensor": [[5.44, 0, 0], [0, 5.44, 0], [0, 0, 5.37]], "born_charges_e": [{"site": "Mg", "mean": 1.93, "tensor": [[1.86, 0, 0], [0, 1.85, 0], [0, 0, 2.08]]}, {"site": "Cd1", "mean": 2.19, "tensor": [[2.21, 0, 0], [0, 2.21, 0], [0, 0, 2.13]]}, {"site": "Cd2", "mean": 2.15, "tensor": [[2.18, 0, 0], [0, 2.24, 0], [0, 0, 2.03]]}, {"site": "Se1", "mean": -2.06, "tensor": [[-2.13, 0, 0], [0, -2.13, 0], [0, 0, -1.94]]}, {"site": "Se2", "mean": -2.06, "tensor": [[-1.92, 0, 0], [0, -2.16, 0], [0, 0, -2.11]]}, {"site": "Se3", "mean": -2.08, "tensor": [[-2.2, 0, 0], [0, -1.94, 0], [0, 0, -2.09]]}], "infrared_active_frequencies_cm-1": [36, 38, 59, 60, 70, 150, 171, 174, 180, 181, 202, 279, 280, 293], "permittivity_that_each_adds": [0.0, 0.0, 0.05, 0.14, 0.0, 0.28, 0.61, 0.55, 0.03, 0.33, 0.04, 0.02, 0.57, 0.29], "other_optical_frequencies_cm-1": [87, 147, 186, 320], "highest_polar_longitudinal_frequency_cm-1": 320}, "structure": {"cell": {"a": 4.27, "c": 30.065}, "sites": [["Mg", "4e", 0, 0, 0.4008], ["Cd", "2a", 0, 0, 0], ["Cd", "4e", 0, 0, 0.1984], ["Se", "2c", 0, 0.5, 0.25], ["Se", "4f", 0, 0.5, 0.0519], ["Se", "4f", 0, 0.5, 0.6466]], "relaxed_in": "r²SCAN+rVV10", "starting_structure": "a calculated one, made by putting other elements into a structure from the Materials Project or the Crystallography Open Database and relaxing it with the learned potential PET-OMat"}, "ground_state": {"method": "r²SCAN+rVV10", "program": "dft", "energy_above_hull_meV_per_atom": 12, "magnetic_order": "none"}, "notes_on_the_results": {"notes": ["Of the 2.92 that the ions add to the mean permittivity, 0.61 comes from the vibration at 171 cm⁻¹ (kinetic energy 65% Se and 35% Cd), 0.57 from that at 280 cm⁻¹ (76% Mg and 24% Se) and 0.55 from that at 174 cm⁻¹ (68% Se and 32% Cd). The lowest vibration that adds 0.1 or more is at 60 cm⁻¹ (61% Se, 21% Cd and 18% Mg), and adds 0.14. The polar vibrations' mean frequency, weighted by what each adds and taken over inverse squares, is 158 cm⁻¹. That leaves out those under 60 cm⁻¹, which together add only 0.05.", "The lowest optical vibration's kinetic energy is 64% Cd and 35% Se, and the highest one's 84% Mg and 16% Se."]}, "run_times": {"this_property": ["r²SCAN+rVV10 finite-difference Γ-point phonons with their ground state (10 atoms, 81 k-points): 5.5 min on 16 vCPUs (AMD EPYC).", "r²SCAN DFPT permittivity and Born charges with their ground state (10 atoms, 81 k-points, 400-point k-mesh for the field's response in a reduced basis): 5.5 min on 16 vCPUs (Intel Xeon).", "Together these used 2.9 vCPU-hours."]}}